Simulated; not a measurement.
{"formula": "Ta6Al7", "space_group": "R-3m", "property": "optical response and colour of a metal", "method": {"name": "r²SCAN", "program": "dft", "known_error": "In our tests on 21 metals, its reflectance near 633 nm missed the measured one by 4 percentage points in the median, but by 19 to 28 in copper, TiN and AuAl₂, and in an earlier test by 38 in VN."}, "notes": ["The spectrum is that of independent particles, without local fields or spin–orbit coupling. The free electrons' damping isn't calculated, but taken as 0.1 eV. The transitions between bands are smeared by 0.1 eV, and their lifetimes, which would smooth peaks and dips, are left out.", "A reflectance is a flat surface's at normal incidence, and the colour is that of its mirror reflection in daylight. They and ε are means over polarisations. The film is free-standing and has that mean ε, and the sunlight is AM1.5G. The sphere is far smaller than the wavelength, and a value for a range is a mean over photon energy.", "The lowest plasmon is taken as the first energy at which ε₁ rises through zero with an ε₂ under 2, or under 5 if that zero is sharp. The strongest peak of energy loss can lie far higher. Over 8 eV ε₁ often grazes zero, so the plasmon can be many eV wide, and another zero could have counted. Its energy hasn't been tested against measurement."], "values": {"unscreened_plasma_energy_of_free_electrons_eV": 3.66, "least_unscreened_plasma_energy_over_polarisations_eV": 3.27, "polarisation_of_plasmon_and_onset": "across c", "lowest_plasmon_eV": 19.52, "interband_onset_eV": null, "reflectance_percent": {"450 nm": 53, "550 nm": 55, "633 nm": 56, "650 nm": 56}, "permittivity_at_633_nm": {"ε1": 1.5, "ε2": 26}, "interband_ε2": {"0.5 eV": 76, "0.75 eV": 45, "1 eV": 33, "1.25 eV": 25, "1.5 eV": 26, "2 eV": 25, "3 eV": 17, "5 eV": 10}, "colour_CIELAB": {"L*": 79, "a*": 0, "b*": 2, "C*": 2}, "sunlight_absorbed_by_an_opaque_piece_percent": 41, "daylight_through_a_10_nm_film_percent": 19, "width_of_hyperbolic_range_eV": 0.0, "absorption_of_a_small_sphere_in_water_um2_per_um3": {"400 to 700 nm": 12, "700 to 1350 nm": 5.1}, "mean_interband_ε2_from_800_to_2500_nm": 37}, "structure": {"cell": {"a": 5.115, "c": 27.634}, "sites": [["Ta", "6c", 0, 0, 0.1658], ["Ta", "6c", 0, 0, 0.3519], ["Ta", "6c", 0, 0, 0.4539], ["Al", "3a", 0, 0, 0], ["Al", "18h", 0.1646, 0.8354, 0.7448]], "relaxed_in": "r²SCAN", "starting_structure": "a calculated one from the Open Quantum Materials Database"}, "ground_state": {"method": "r²SCAN", "program": "dft", "energy_above_hull_meV_per_atom": 27, "magnetic_order": "none"}, "notes_on_the_results": {"notes": ["The free electrons' plasma energy is 3.66 eV (3.8 across c and 3.3 along c). The plasmon is given for light polarised across c, where the crystal conducts best. That polarisation's ε₁ first rises through zero at 1.35 eV, but with an ε₂ of 21 that is too damped to count as a plasmon. The lowest zero that is sharp, or has little loss, is the plasmon at 19.52 eV.", "For light polarised across c, the ε₂ of the transitions between bands is already over 1 at 0.3 eV, the lowest energy that is looked at, so no onset is given. A clear window, in which it stays under 1 just above the plasmon, is looked for only where the plasmon lies under 5 eV.", "At 633 nm, by axis, ε is 2.7 + 22i across c and −0.97 + 33i along c. Depending on the polarisation, it reflects 54% across c and 62% along c, a contrast of 8 points.", "The absorption of a small sphere of it in water has no strong, clear peak between 0.5 and 5 eV, but rises to 52 μm² per μm³ by 5 eV. The sphere's plasmon needs ε₁ near −3.5 and a small ε₂.", "From 1.92 eV to 3.03 eV, ε₁ is negative for one polarisation and positive for another, and that is the widest of several such stretches. But to count as hyperbolic it has to be larger in size than ε₂ in both, and no such range is 0.05 eV wide. Within that stretch it comes nearest at 2.60 eV, where ε is 3.1 + 18i across c and −3.8 + 21i along c."]}, "run_times": {"this_property": ["r²SCAN single point with independent-particle optics (13 atoms, 338 k-points, 93 empty bands): 63 min on 4 vCPUs (AMD EPYC)."]}}